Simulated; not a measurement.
{"formula": "Cs2NaTlCl4", "space_group": "P2/m", "property": "orbital make-up of the electronic states", "method": {"name": "r²SCAN+rVV10, with Löwdin's projections of the states", "program": "our DFT code", "known_error": "In our tests on 61 crystals, our DFT code and VASP agreed within 0.05 eV on a centre and 1 point on a share nine times in ten, but another choice of orbitals often changes a share by 10 to 60% of itself, and typically moves a centre by 0.1 eV, or by 0.3 for an early metal's d and 0.7 for a metal's p."}, "notes": ["Our DFT code projects the states on free atoms' orbitals, made orthogonal by Löwdin's method, and our own script averages over energy, so counts and shares are approximate.", "A shell's centre is the mean energy of the middle 80% of its filled states, over all its element's atoms, and its marks are the means around their 10% and 90% points. Its count includes its share of the bonds, so a formally empty shell has one too.", "Energies are from the valence-band top, and states are counted down to −17 eV. A shell may have gaps between its marks, so its centre is a mean and needn't be a level. Weight in a distant band can pull a mark far out, and the centre too.", "The shares of the highest filled and the lowest empty state are means over any states that are degenerate with them. Those within 0.3 eV can differ, since a flatter band nearby can outweigh that state.", "The rest of the states lies in shells that aren't named, such as most elements' outer s, or in no orbital, as between the atoms. Most metals' empty p shells aren't projected on, so their neighbours' counts and shares take in part of that weight.", "The empty d shell of Cs isn't projected on, so the other atoms' shares take in part of that weight.", "These states are calculated without spin–orbit coupling, which would split Cs 5p and Tl 6p.", "The remaining notes are on the crystal's structure and ground state.", "Without spin–orbit coupling, the gap in r²SCAN+rVV10 of a halide of Tl or Pb is typically about 10% too narrow.", "With spin–orbit coupling a gap in r²SCAN+rVV10 is usually too narrow, so it needn't be nearer the real one than the gap without."], "values": {"filled_shells": {"Cs 5p": {"electrons_per_atom": 6.0, "centre_eV": -7.17, "lower_mark_eV": -7.6, "upper_mark_eV": -6.7}, "Tl 6s": {"electrons_per_atom": 1.9, "centre_eV": -3.01, "lower_mark_eV": -4.2, "upper_mark_eV": -0.2}, "Tl 6p": {"electrons_per_atom": 0.8, "centre_eV": null, "lower_mark_eV": null, "upper_mark_eV": -1.6}, "Cl 3p": {"electrons_per_atom": 5.7, "centre_eV": -1.64, "lower_mark_eV": -2.5, "upper_mark_eV": -1.0}}, "shares_within_0.3_eV_of_the_valence_band_top_percent": {"Cl 3p": 65, "Tl 6s": 31, "the rest": 3}, "shares_within_0.3_eV_of_the_conduction_band_bottom_percent": {"Tl 6p": 55, "Cl 3p": 8, "the rest": 37}, "shares_of_the_highest_filled_state_percent": {"Cl 3p": 66, "Tl 6s": 32, "the rest": 2}, "shares_of_the_lowest_empty_state_percent": {"Tl 6p": 55, "Cl 3p": 7, "the rest": 38}}, "structure": {"cell": {"a": 7.909, "b": 4.515, "c": 7.955, "beta": 108.7}, "sites": [["Cs", "1a", 0, 0, 0], ["Cs", "1e", 0.5, 0.5, 0], ["Na", "1f", 0, 0.5, 0.5], ["Tl", "1g", 0.5, 0, 0.5], ["Cl", "2m", 0.2204, 0, 0.7074], ["Cl", "2n", 0.24, 0.5, 0.2879]], "relaxed_in": "r²SCAN+rVV10", "starting_structure": "a calculated one from the Alexandria database"}, "ground_state": {"method": "r²SCAN+rVV10", "program": "our DFT code", "energy_above_hull_meV_per_atom": 74, "magnetic_order": "none"}, "notes_on_the_results": {"notes": ["Part of Tl 6p lies far down, among the s bands, which pull its lower mark down to −13.9 eV, and can pull its centre too, which comes out at −4.34 eV, so neither is given as a value.", "The highest energy at which Cs 5p holds most of the states is −6.78 eV, and the next band begins 2.50 eV above that."]}, "run_times": {"this_property": ["Our DFT code, r²SCAN+rVV10 single point with density of states (8 atoms, 96 k-points, 768-point k-mesh for the density of states): 20 s on 16 vCPUs (Intel Xeon)."]}}